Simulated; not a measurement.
{"material": "amorphous SiO₂/largely crystalline HfO₂ with an oxide layer of 75% Lu and 25% La", "family": "dipole layers between amorphous silica and largely crystalline hafnia", "design": {"dopant": "La", "codopant": "Lu", "share": 75}, "added_cations_1e14_per_cm2": {"La": 1.81, "Lu": 5.44}, "method": "Learned potentials made this structure. NEP89 quenched the two films, and PET-MAD relaxed them, and then, with every mass set to 25 u, melted the middle of the stack at 5000 K, held it at 3200 K for 4.5 ps, cooled it to 1400 K in 9 ps and then to 100 K, and relaxed it. r²SCAN in our DFT code at 500 eV (PAW, Γ point, dipole correction) then relaxed it for up to 12 steps, towards 0.12 eV/Å. Atoms tagged 0 stayed where the potentials put them, and those tagged 2 moved as one body. The undoped stacks' and crystalline oxides' values were calculated beforehand in our DFT code, with the same PAW files. A threshold shift is the vacuum step of a blank, which is the same stack with a layer of HfO₂, less this stack's.", "check_against_measurements": {"summary": "This method missed its check against measured shifts twice. At first, against the stack with no layer, only three of La, Al, Y, Mg and Sc had the right sign, where four were asked. The blank was brought in after that, and Ti, Ta, Sr and three lanthanides were tried, the last with Y standing in for them in the melt. Differences between layers were then 0.32 V off (root mean square), where 0.25 was allowed and predicting no change gives 0.44. Against the blank, ten of the 11 shifts were too negative, and two of the three measured as positive weren't reproduced. The most negative shift was about twice the largest reported for it, and for the four new elements with negative measured shifts, differences were no better than predicting none. So the check supports a large change's direction, and not its size. Most measured doses are unknown, and two values are inferred from abstracts. The other elements, and the gap, thickness and energy, are unchecked.", "properties": {"threshold shift": {"bar": "missed, with differences between layers 0.32 V off, where 0.25 was allowed and predicting no change gives 0.44, and two of three measured positive shifts not reproduced", "least_change_taken_as_resolved": "0.75 V"}}}, "limits": "There is no silicon channel, gate metal or fixed charge, and the layer was put at the interface by hand. The potentials have no explicit long-range electrostatics. PET-MAD's energies favour large dipoles more than r²SCAN's do, so it probably exaggerates differences between layers. The slab's free faces can set its gap. The melt's height is fixed by an assumed volume for each oxide, which the added thickness mostly repeats.", "zero_of_the_shifts": "The blank only adds HfO₂ to HfO₂, which should shift nothing, yet its vacuum step lies 0.26 ± 0.05 V from that of the stack with no layer, for an unknown cause. So the zero of these shifts is unsure by about that much, and those from the blank were mostly more negative than the measured ones.", "cells": 128, "threshold_shift_V": {"mean": -0.294, "standard_error": 0.073}, "added_thickness_angstrom": {"mean": 2.599, "standard_error": 0.021}, "slab_gap_r2SCAN_plus_HSE06_opening_eV": {"mean": 4.987, "standard_error": 0.042}, "energy_per_cation_from_crystalline_oxide_eV": {"mean": -0.017, "standard_error": 0.031}, "single_cells_shifts_V": [0.91, -0.6, 0.16, -0.17, -0.26, 0.05, -1.82, -1.09, -0.44, 0.11, 1.96, -0.18, -0.02, 0.26, 0.29, 0.87, -0.32, -1.46, -0.44, -0.04, -0.95, -0.77, -0.42, -0.39, -0.42, 0.13, -0.97, -1.78, -1.6, -0.22, 1.05, -2.2, 0.01, -1.05, 0.52, -1.75, 0.31, 0.72, -1.57, -0.81, -0.99, -0.32, -0.81, 0.27, -0.37, 0.34, 0.82, 0.02, -0.73, 0.28, -0.12, -1.28, 0.17, 0.69, -0.04, 0.02, -1.4, -0.7, 0.59, -1.16, 0.3, 0.12, 0.08, -0.37, -1.5, 0.61, 0.26, -1.23, 0.33, -0.56, -0.1, 1.01, 0.22, 1.75, 0.19, -1.57, -0.07, -0.01, -1.54, -2.27, -0.25, -0.64, -0.28, -0.48, -1.03, -2.66, 1.26, 0.61, -0.94, -0.24, -0.7, -0.4, 0.46, 1.11, 0.26, -1.44, -0.39, -0.8, 0.12, -1.21, -0.27, 0.07, 1.32, -0.12, 0.13, 0.48, -0.14, 0.7, -0.17, -0.33, -0.99, -0.79, -0.48, 1.17, -1.01, -1.49, -0.77, -0.14, -0.84, -0.08, 1.04, -0.12, -0.52, 0.0, -1.09, -0.52, -0.05, -1.54], "report": "Means over 128 cells, each ± its standard error. Of its oxygens, 45% also bind Si and 55% Hf. Its depths have a standard deviation of 2.1 Å.\nLu: effective coordination number 5.1, with Lu–O bonds of 2.20 Å. Of its oxygens, 50% also bind Si and 54% Hf. Its depths have a standard deviation of 2.1 Å.\nAgainst the stack with no layer, Si–O–Si bridges change by −3.4 ± 0.2 a cell, and oxygens on just one Si by +6.8 ± 0.4. Against the blank, whose HfO₂ itself opens about two bridges, they change by −1.3 ± 0.2 and +2.7 ± 0.4.\nThickness added to the stack with no layer: +2.60 ± 0.02 Å. The melt was held 2.66 Å taller, by an assumed 36.6 Å³ for each added cation with its oxygen, so this thickness mostly repeats an input.\nGap of the whole slab: 4.99 ± 0.04 eV, against 5.09 in the blank. It is r²SCAN's mean of 3.91 eV, plus the 1.08 eV that HSE06 adds in 4 of the cells.\nIn r²SCAN the highest filled state lies 90% on O, 6% on Lu, with 20% in the two unmelted outer layers. In r²SCAN the lowest empty state lies 46% on O, 40% on Hf, 6% on La, with 57% in the two unmelted outer layers. A state's shares are as our DFT code divides it among the atoms, and another division would give other shares.\nEnergy to take in a cation from La₂O₃ (space group 164, relaxed in r²SCAN in VASP) and Lu₂O₃ (space group 206, relaxed in r²SCAN in VASP): −0.02 ± 0.03 eV. It includes what the fast quench leaves in the glass.\nr²SCAN's root mean square force on the melted atoms was 0.19 eV/Å before it relaxed them. The largest force left in a cell has a median of 0.10 eV/Å, and is at most 1.78.", "run_times": ["melt and quench of 2 cells with the learned potential PET-MAD, 64 runs (164 atoms): 2,063 to 4,478 s each on 4 vCPUs (AMD EPYC, Intel Xeon).", "r²SCAN relaxation in our DFT code, 128 runs (164 atoms): 134 to 1,118 s each on 16 vCPUs (AMD EPYC, Intel Xeon).", "HSE06 single point in our DFT code, 4 runs (164 atoms): 460 to 933 s each on 16 vCPUs (AMD EPYC, Intel Xeon)."]}